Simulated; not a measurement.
{"property": "hyperfine couplings of a paramagnetic defect, as ESR and ENDOR would see them", "host": "silicon", "formula": "Si", "defect": "S on a site of Si next to Sn on a site of Si", "symbol": "S_Si–Sn_Si", "charge": 1, "spin_S": "1/2", "method": "Every coupling is calculated by DFT, and not measured, in the plane-wave PAW program VASP 6.6.1 (a patched build), with the tensors as in Szász, Hornos, Marsman and Gali (Phys. Rev. B 88, 075202). Each is under its method's name: the screened hybrid HSE06; DD-PBE0, an unscreened hybrid with a share of 1/ε∞ = 0.089 of exact exchange (with ε∞ from HSE06 in our DFT code); the meta-GGA r²SCAN; or the GGA PBEsol. With less exact exchange a trapped carrier tends to spread further. The cell has 216 sites, on r²SCAN's lattice from our DFT code, with the Γ point alone, a cutoff of 400 eV and the PAW files S_GW, Si_GW and Sn_d_GW. The starting structure and the spin came from an earlier search over sites, shapes and spins, in r²SCAN and HSE06 in our DFT code. HSE06 relaxed it at that spin, aiming at forces under 0.05 eV/Å. Each method was then made self-consistent at that one structure and spin, from HSE06's orbitals. To show the one k-point's error, which is probably smaller in the hybrids, PBEsol was also run on a 2×2×2 Monkhorst–Pack mesh. It leaves out the frozen core's polarisation at S, Si and Sn. The calculation is scalar-relativistic, with no spin–orbit coupling, and so has no g shift and no orbital term. It has no vibrations either. Nuclear spins, moments and abundances are from EasySpin's table, after Stone (IAEA INDC(NDS)-0658 and 0650).", "lab_check": "For nuclei other than transition-metal guests' own, the method passed its check against 73 measured couplings of 45 centres: HSE06's median error in a coupling's size was 7%, with 65 within 30%. DD-PBE0's was 7%, r²SCAN's 10% and PBEsol's 19%. HSE06's median error in 16 measured quadrupole couplings' sizes was 8%, and 58 of 71 centres had the point group of their source's model. Signs weren't checked, and many of the measured values were read from abstracts or from others' tables. Another 8 measured centres have no finished calculation.", "known_error": "In tests in HSE06 on a few centres, the largest coupling of the atom with the most spin changed by up to 7% in a cell twice as large (5 centres, in SiC, AlN, Si₃N₄ and HfO₂), by up to 3% with a higher cutoff and finer grids (9 centres), and by under 1% when relaxed further (10). In the first two of those tests, weaker couplings changed by up to 11% and 6%. All of those were at the Γ point. For five more centres in smaller cells of InGaZnO₄, In₂O₃ and ZnO, three of them at a mean-value point, the higher cutoff and finer grids changed none by over 4%. In narrower gaps the spin reaches further, and the errors are larger: for Se⁺ in Si, in PBEsol, 512 sites on a mesh changed the nearest Si's coupling by about 20%, and a weaker one by over a factor of two. Each PAW file was tested on a few small radicals or free ions, against all-electron X2C in PySCF in the same functional, with the coupling's operator by our own code. Each isotope below has VASP's error in a for the worst test with s-like spin, and for the worst with pure p or d spin, whose a comes from polarisation alone, where there was such a test. Those errors are percentages of the all-electron HSE06 value, and a positive one lies on the side away from zero. With p or d spin, much of r²SCAN's and PBEsol's difference from HSE06 in a is this error in the core's treatment, so b and the atoms' spins compare the functionals more fairly. The field gradients weren't tested in that way. Quadrupole couplings of B, Zn, Ga, Ge and In may be somewhat off. Searching 61 defects again, with three times the random moves, found a lower state at 7 of their 183 stable charges (4%).", "definitions": "Couplings are for H = S·A·I, with the state's whole spin S, and include the sign of the isotope's magnetic moment. The isotropic part a is the contact term. The axial part b is half of the dipolar principal value of largest size, so an axial tensor has a + 2b along its axis and a − b across it. At g = 2, 28.0 MHz splits a line by 1 mT. Vzz is the electric field gradient's principal value of largest size, and η is |Vxx − Vyy|/|Vzz|. In the methods other than HSE06, b and Vzz are from the principal values whose axes lie nearest to HSE06's. An atom's spin is the net spin, in electrons, of all the space that is nearer to it than to any other atom, so a vacancy's is shared among its neighbours. The parts by angular momentum are those within its PAW sphere, which misses much of a diffuse orbital and can take in some of a neighbour's. Places are in Å from the defect's middle. They and the axes are in the Cartesian frame of the primitive cell below. A small v is a vacancy.", "notes": ["In HSE06 16% of the net spin lies on the half of the cell's atoms that are furthest from the defect and from its main spins, so its couplings probably depend on the cell's size."], "structure_in_HSE06": {"in_words": "One Sn lies on a 4-fold site of Si, with 3 Si at 2.53 Å and 1 S at 2.65 Å. One S lies on a 4-fold site of Si, with 3 Si at 2.41 to 2.42 Å and 1 Sn at 2.65 Å. Those two atoms are 2.65 Å apart.", "atoms_as_element_x_y_z_spin": ["Sn 0.77 0.77 -0.77 0.07", "S -0.77 -0.77 0.77 0.04", "Si -2.08 0.76 2.09 0.12", "Si 0.77 -2.08 2.09 0.12", "Si -2.09 -2.09 -0.77 0.12", "Si 2.17 2.17 0.80 0.01", "Si -0.80 2.17 -2.17 0.01", "Si 2.17 -0.80 -2.17 0.01"]}, "spin_on_all_atoms_by_element": {"HSE06": {"S": 0.04, "Si": 0.89, "Sn": 0.07}, "DD-PBE0": {"S": 0.05, "Si": 0.89, "Sn": 0.06}, "r²SCAN": {"S": 0.04, "Si": 0.9, "Sn": 0.06}, "PBEsol": {"S": 0.05, "Si": 0.89, "Sn": 0.06}, "PBEsol on the mesh": {"S": 0.05, "Si": 0.89, "Sn": 0.06}}, "isotopes": {"³³S": {"I": "3/2", "γ/2π_MHz/T": 3.272, "Q_barn": -0.0678, "natural_abundance_percent": 0.76, "tests_on_radicals": {"with s-like spin": {"all_electron_a_in_HSE06_MHz": 230, "VASP's_error_percent": {"HSE06": 1, "r²SCAN": -3, "PBEsol": 3}}, "with pure p spin": {"all_electron_a_in_HSE06_MHz": 34.3, "VASP's_error_percent": {"HSE06": -1, "r²SCAN": -18, "PBEsol": 18}}, "VASP's_error_in_b_in_HSE06_percent": 0}}, "¹¹⁹Sn": {"I": "1/2", "γ/2π_MHz/T": -15.966, "natural_abundance_percent": 8.59, "tests_on_radicals": {"with s-like spin": {"all_electron_a_in_HSE06_MHz": -4108, "VASP's_error_percent": {"HSE06": -2, "r²SCAN": -3, "PBEsol": 4}}, "with pure p spin": {"all_electron_a_in_HSE06_MHz": -1134, "VASP's_error_percent": {"HSE06": -9, "r²SCAN": -22, "PBEsol": 8}}, "VASP's_error_in_b_in_HSE06_percent": 0}}, "²⁹Si": {"I": "1/2", "γ/2π_MHz/T": -8.465, "natural_abundance_percent": 4.6832, "tests_on_radicals": {"with s-like spin": {"all_electron_a_in_HSE06_MHz": -416, "VASP's_error_percent": {"HSE06": 1, "r²SCAN": -5, "PBEsol": 2}}, "with pure p spin": {"all_electron_a_in_HSE06_MHz": -145, "VASP's_error_percent": {"HSE06": 3, "r²SCAN": -15, "PBEsol": 8}}, "VASP's_error_in_b_in_HSE06_percent": -1}}}, "about_the_shells": "No symmetry was imposed on the runs. The approximate point group has those of the crystal's operations that keep the nearby atoms within 0.07 Å (0.2 Å in a flexible network, if its bonds match), and the main spins and their couplings within 15%, in HSE06 or on a mesh if one was run. Spins and tensors are averaged over it, since the supercell and its k-point often have less symmetry than the defect. Where they split like nuclei by more than that, the group found is too low. A shell is the nuclei of one element that lie about as far from the defect's middle and whose principal values match within about 5% of the largest, by symmetry or by chance. Its values are their mean, and its place, neighbours and axis are those of one of them. Only the defect's own atoms, those with the most spin and the most strongly coupled are given, and none that lies nearly as close to the defect's image in the next cell. The values are for one frozen structure, whose spin can be gathered on fewer atoms than ESR finds. A real centre that hops or tunnels between like distortions shows their average, and one on another of the host's sites may differ.", "approximate_point_group": "C3v", "shells": [{"nucleus": "³³S", "count": 1, "role": "the defect's own", "place_Å": "-0.77 -0.77 0.77", "from_the_nearest_atom_with_the_most_spin_Å": 2.41, "neighbours": "3 Si at 2.41 to 2.42 Å and 1 Sn at 2.65 Å", "spin_on_each_atom": {"HSE06": 0.044, "DD-PBE0": 0.046, "r²SCAN": 0.039, "PBEsol": 0.048, "PBEsol on the mesh": 0.051}, "spin_in_its_sphere_in_HSE06": {"s": 0.053, "p": -0.018, "d": 0.001}, "isotropic_a_MHz": {"HSE06": 305, "DD-PBE0": 279, "r²SCAN": 284, "PBEsol": 241, "PBEsol on the mesh": 245}, "axial_b_MHz": {"HSE06": 1.26, "DD-PBE0": 0.92, "r²SCAN": 1.63, "PBEsol": 0.48, "PBEsol on the mesh": 0.53}, "principal_values_in_HSE06_MHz": [307, 303, 303], "axis_of_b_in_HSE06": "0.58 0.58 -0.58", "quadrupole_coupling_eQVzz/h_MHz": {"HSE06": 7.08, "DD-PBE0": 6.93, "r²SCAN": 7.09, "PBEsol": 6.51, "PBEsol on the mesh": 6.3}, "η_in_HSE06": 0.0}, {"nucleus": "¹¹⁹Sn", "count": 1, "role": "the defect's own", "place_Å": "0.77 0.77 -0.77", "from_the_nearest_atom_with_the_most_spin_Å": 4.03, "neighbours": "3 Si at 2.53 Å and 1 S at 2.65 Å", "spin_on_each_atom": {"HSE06": 0.067, "DD-PBE0": 0.063, "r²SCAN": 0.059, "PBEsol": 0.06, "PBEsol on the mesh": 0.06}, "spin_in_its_sphere_in_HSE06": {"s": 0.002, "p": 0.032}, "axial_b_MHz": {"HSE06": -54.1, "DD-PBE0": -53.1, "r²SCAN": -48.4, "PBEsol": -51.4, "PBEsol on the mesh": -51.9}, "principal_values_in_HSE06_MHz": [-122, 40.3, 40.3], "axis_of_b_in_HSE06": "0.58 0.58 -0.58"}, {"nucleus": "²⁹Si", "count": 3, "role": "the one with the most spin in HSE06", "place_Å": "0.77 -2.08 2.09", "neighbours": "3 Si at 2.34 to 2.35 Å and 1 S at 2.41 Å", "spin_on_each_atom": {"HSE06": 0.119, "DD-PBE0": 0.112, "r²SCAN": 0.122, "PBEsol": 0.097, "PBEsol on the mesh": 0.099}, "spin_in_its_sphere_in_HSE06": {"s": 0.004, "p": 0.04, "d": 0.001}, "isotropic_a_MHz": {"HSE06": -28.4, "r²SCAN": -39.9, "PBEsol": -19.4, "PBEsol on the mesh": -25.9}, "axial_b_MHz": {"HSE06": -12.7, "DD-PBE0": -12.2, "r²SCAN": -13.1, "PBEsol": -10.4, "PBEsol on the mesh": -10.8}, "principal_values_in_HSE06_MHz": [-53.8, -15.7, -15.6], "axis_of_b_in_HSE06": "0.59 -0.57 0.57"}, {"nucleus": "²⁹Si", "count": 6, "place_Å": "-0.65 4.79 6.10", "from_the_nearest_atom_with_the_most_spin_Å": 5.86, "neighbours": "4 Si at 2.36 Å", "spin_on_each_atom": {"HSE06": 0.007, "DD-PBE0": 0.007, "r²SCAN": 0.007, "PBEsol": 0.007, "PBEsol on the mesh": 0.008}, "spin_in_its_sphere_in_HSE06": {"s": 0.002, "p": 0.001}, "isotropic_a_MHz": {"HSE06": -15.6, "DD-PBE0": -15.6, "r²SCAN": -15.8, "PBEsol": -16.4, "PBEsol on the mesh": -13.2}, "axial_b_MHz": {"HSE06": -0.49, "DD-PBE0": -0.48, "r²SCAN": -0.52, "PBEsol": -0.41, "PBEsol on the mesh": -0.53}, "principal_values_in_HSE06_MHz": [-16.6, -15.2, -15.0], "axis_of_b_in_HSE06": "0.73 0.48 0.49"}, {"nucleus": "²⁹Si", "count": 6, "place_Å": "-2.02 -4.74 -3.43", "from_the_nearest_atom_with_the_most_spin_Å": 3.76, "neighbours": "4 Si at 2.35 to 2.37 Å", "spin_on_each_atom": {"HSE06": 0.012, "DD-PBE0": 0.012, "r²SCAN": 0.012, "PBEsol": 0.012, "PBEsol on the mesh": 0.011}, "spin_in_its_sphere_in_HSE06": {"s": 0.002, "p": 0.002, "d": 0.001}, "isotropic_a_MHz": {"HSE06": -14.6, "r²SCAN": -14.7, "PBEsol": -12.3, "PBEsol on the mesh": -10.2}, "axial_b_MHz": {"HSE06": -0.85, "DD-PBE0": -0.81, "r²SCAN": -0.89, "PBEsol": -0.71, "PBEsol on the mesh": -0.63}, "principal_values_in_HSE06_MHz": [-16.3, -14.2, -13.3], "axis_of_b_in_HSE06": "0.88 0.29 0.36"}, {"nucleus": "²⁹Si", "count": 3, "place_Å": "-6.10 -6.10 0.66", "from_the_nearest_atom_with_the_most_spin_Å": 5.85, "neighbours": "4 Si at 2.36 Å", "spin_on_each_atom": {"HSE06": 0.005, "DD-PBE0": 0.005, "r²SCAN": 0.005, "PBEsol": 0.005, "PBEsol on the mesh": 0.006}, "spin_in_its_sphere_in_HSE06": {"s": 0.001, "p": 0.001}, "isotropic_a_MHz": {"HSE06": -13.3, "DD-PBE0": -13.6, "r²SCAN": -13.5, "PBEsol": -14.8, "PBEsol on the mesh": -11.8}, "axial_b_MHz": {"HSE06": -0.34, "DD-PBE0": -0.35, "r²SCAN": -0.37, "PBEsol": -0.34, "PBEsol on the mesh": -0.39}, "principal_values_in_HSE06_MHz": [-14.0, -12.9, -12.9], "axis_of_b_in_HSE06": "-0.57 -0.57 0.59"}, {"nucleus": "²⁹Si", "count": 3, "place_Å": "4.81 4.81 0.66", "from_the_nearest_atom_with_the_most_spin_Å": 8.12, "neighbours": "4 Si at 2.35 to 2.36 Å", "spin_on_each_atom": {"HSE06": 0.004, "DD-PBE0": 0.004, "r²SCAN": 0.004, "PBEsol": 0.004, "PBEsol on the mesh": 0.005}, "spin_in_its_sphere_in_HSE06": {"s": 0.001, "p": 0.001}, "isotropic_a_MHz": {"HSE06": -9.65, "DD-PBE0": -9.91, "r²SCAN": -9.33, "PBEsol": -11.4, "PBEsol on the mesh": -9.13}, "axial_b_MHz": {"HSE06": -0.23, "DD-PBE0": -0.24, "r²SCAN": -0.24, "PBEsol": -0.23, "PBEsol on the mesh": -0.31}, "principal_values_in_HSE06_MHz": [-10.1, -9.42, -9.41], "axis_of_b_in_HSE06": "0.53 0.53 0.67"}, {"nucleus": "²⁹Si", "count": 3, "place_Å": "-4.75 0.71 -0.71", "from_the_nearest_atom_with_the_most_spin_Å": 3.86, "neighbours": "4 Si at 2.35 to 2.36 Å", "spin_on_each_atom": {"HSE06": 0.007, "DD-PBE0": 0.006, "r²SCAN": 0.007, "PBEsol": 0.007, "PBEsol on the mesh": 0.007}, "spin_in_its_sphere_in_HSE06": {"s": 0.001, "p": 0.001}, "isotropic_a_MHz": {"HSE06": -6.99, "DD-PBE0": -6.34, "r²SCAN": -7.81, "PBEsol": -5.17, "PBEsol on the mesh": -6.09}, "axial_b_MHz": {"HSE06": -0.54, "DD-PBE0": -0.52, "r²SCAN": -0.63, "PBEsol": -0.48, "PBEsol on the mesh": -0.54}, "principal_values_in_HSE06_MHz": [-8.06, -6.58, -6.33], "axis_of_b_in_HSE06": "0.76 0.46 -0.46"}], "agreement_between_methods": {"about": "Each is against HSE06. The overlap is 1 − Σ|s − s′|/Σ(|s| + |s′|) over all atoms, and is 1 where their spins are the same. The counts and the mean are over the shells above that have a principal value of 5 MHz or more in HSE06, and the mean is of the changes' sizes, in the principal value whose axis lies nearest to that of HSE06's largest.", "DD-PBE0": {"overlap_of_the_atoms'_spins": 0.97, "shells_with_the_same_sign_of_a": "8 of 8", "same_strongest_shell": true, "mean_change_in_the_largest_principal_value_percent": 5}, "r²SCAN": {"overlap_of_the_atoms'_spins": 0.96, "shells_with_the_same_sign_of_a": "7 of 8", "same_strongest_shell": true, "mean_change_in_the_largest_principal_value_percent": 12}, "PBEsol": {"overlap_of_the_atoms'_spins": 0.92, "shells_with_the_same_sign_of_a": "8 of 8", "same_strongest_shell": true, "mean_change_in_the_largest_principal_value_percent": 15}}, "host_crystal": {"space_group": "Fd-3m", "primitive_cell_Å": ["0.0000 2.7221 -2.7221", "-2.7221 -2.7221 0.0000", "0.0000 2.7221 2.7221"], "supercell_matrix": [[-3, -6, -3], [-3, 0, 3], [-3, 0, -3]], "nearest_image_Å": 16.3}, "run_times": ["a rough start in PBEsol or PBEsol+U, an HSE06 relaxation, and the couplings in HSE06 and then in the three other methods, and in PBEsol on a mesh, in VASP (216 atoms): 9,947 s on 32 vCPUs (AMD EPYC)."]}